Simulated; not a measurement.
{"formula": "MgSn(BO3)2", "space_group": "R-3", "property": "point defect", "of": {"defect": "O vacancy"}, "method": {"name": "HSE06 supercell at one k-point, with the atoms held where r²SCAN left them after a search in PBEsol, and corrected for its size", "program": "VASP 6.6.1, with our DFT code for the band gap and the permittivities, and pydefect 0.10.1 for the correction", "known_error": "Seven anion vacancies' levels were 0.5 eV from measured ones on average."}, "notes": ["Charges from +2 to 0 were calculated, in a supercell of 110 atoms whose images lie 10.3 Å apart. There, at one mean-value k-point, away from Γ, VASP relaxed five defect structures with PBEsol, and then, with r²SCAN, the best at each charge that the defect held. A relaxation stops, often at its first step in the second functional, once it is predicted to gain under 4 meV more in the first or 8 meV in the second, and that gain is counted. One that runs out of steps may have up to 50 meV left. The size correction (after Kumagai and Oba) uses a static permittivity of 7.4 to 8.4 by axis.", "VASP then ran HSE06 on three of the defect's structures and on the perfect cell, with the atoms held. Those are the states that were stable in r²SCAN or might become so, and the hybrid hasn't tested any other charge. The valence-band top is the perfect cell's highest level, moved by r²SCAN's step from its k-point to the true top, and the gap of 5.8 eV is HSE06's by our DFT code. These values leave out spin–orbit coupling, which hardly changes the ground state's gap.", "The remaining notes are on the crystal's structure and ground state.", "The gap in r²SCAN is typically 20 to 30% too narrow, by our tests."], "caution": "Some of these results are doubtful; see the notes after them.", "values": {"host_band_gap_eV": 5.84, "stable_charges": [2, 0], "further_charges_may_be_stable": true, "transition_levels": [{"charges": "+2/0", "above_valence_band_eV": 2.85, "below_conduction_band_eV": 2.99}]}, "structure": {"cell": {"a": 4.715, "c": 14.937}, "sites": [["Mg", "3a", 0, 0, 0], ["Sn", "3b", 0, 0, 0.5], ["B", "6c", 0, 0, 0.248], ["O", "18f", 0.0024, 0.2932, 0.2485]], "relaxed_in": "r²SCAN", "starting_structure": "a calculated one from the Materials Project"}, "ground_state": {"method": "r²SCAN", "program": "our DFT code", "energy_above_hull_meV_per_atom": 0, "magnetic_order": "none"}, "notes_on_the_results": {"notes": ["As the Fermi level rises through the gap, the defect's charge goes from +2 to 0. (+2/0) lies 2.85 eV above the valence-band top and 2.99 eV below the conduction-band bottom. It takes more than one electron at once (negative U), and there the charge +1 lies 0.30 eV higher. No negative state was found to be stable in the gap.", "Counting from the valence-band top, the study from r²SCAN's energies, in the same gap, has (+2/0) at 2.83 eV.", "At a charge of +2, its nearest B (at first 1.38 Å away) moves about 0.55 Å outwards. At a charge of 0, its nearest B (at first 1.38 Å away) moves about 0.1 Å inwards.", "No run was made at a negative charge, since the search stops where PBEsol shows no level of the defect's own for more electrons, so such a state isn't ruled out.", "HSE06 often makes so wide a gap too narrow, by a few tenths of an eV or, in the widest, by over 2 eV, so levels may lie further from one edge or both than is given, and one just inside the true gap may be missed."]}, "run_times": {"this_property": ["Our DFT code, r²SCAN single point (10 atoms, 100 k-points): 6 s on 4 vCPUs (AMD EPYC).", "Our DFT code, HSE06 single point with band energies (10 atoms, 4×4×4 k-mesh, bands at 1 k-point): 15 s on 16 vCPUs (AMD EPYC).", "Our DFT code, r²SCAN single point with band energies (10 atoms, 200 k-points, bands at 4 k-points): 8 s on 4 vCPUs (AMD EPYC).", "Our DFT code, r²SCAN DFPT Γ-point phonons, permittivity and Born charges with their ground state (10 atoms, 100 k-points, further k-points of its own for the field's response): 16 s on 16 vCPUs (AMD EPYC).", "pydefect, finite-size charge corrections, 8 runs: 2 to 3 s each on 4 vCPUs, summing to 21 s.", "Its runs, timed or not, include those on the perfect crystal, and the semilocal search for the defect's structures."]}}